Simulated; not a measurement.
{"material": "amorphous SiO₂/largely crystalline HfO₂ with an oxide layer of V, at 10.9×10¹⁴ cations/cm²", "family": "thinner and thicker dipole layers between amorphous silica and largely crystalline hafnia", "design": {"dopant": "V", "codopant": null, "share": 50, "cations": 12}, "added_cations_1e14_per_cm2": {"V": 10.88}, "method": "Learned potentials made this structure. NEP89 quenched the two films, and PET-MAD relaxed them, and then, with every mass set to 25 u, melted the middle of the stack at 5000 K, held it at 3200 K for 4.5 ps, cooled it to 1400 K in 9 ps and then to 100 K, and relaxed it. r²SCAN at 500 eV (PAW, Γ point, dipole correction) then relaxed it for up to 12 steps, towards 0.12 eV/Å. Atoms tagged 0 stayed where the potentials put them, and those tagged 2 moved as one body. The undoped stacks' and crystalline oxides' values were calculated beforehand in the DFT code, with the same PAW files. A threshold shift is the vacuum step of a blank, which is the same stack with a layer of HfO₂, less this stack's. Each film's order is measured by the strongest Bragg peak of its outermost 12 cations, which is 1 in a perfect crystal. With only that many atoms, even a glass has a sizeable peak by chance. They are mostly atoms that are held during the melt, so either film can be less ordered nearer the layer. A cell counts only if a chain of bonds to oxygen joins the silica to the hafnia. By our own rule, a bond is within 1.25 times the sum of two covalent radii, or 3.1 Å for Ag, Cd, Hg, Tl, Pb, Bi and Po. This test wasn't applied to the blank's cells, or to those of the check against measurements. The blank's layer has as many cations as this one. What HSE06 adds to the blank is taken from a blank with eight.", "check_against_measurements": "At this dose the method failed its check. With La, Al and Y, mean shifts from the blank were 0.37 V off, where predicting no shift gives 0.29, though the three came out in the measured order. From the stack with no layer, which wasn't the check's zero, they were 0.20 V off. The measured values were interpolated or scaled from other doses, and the other elements and quantities are unchecked at this one. No measured shift was compared for V.", "limits": "There is no silicon channel, gate metal or fixed charge, and the layer was put at the interface by hand. The potentials have no explicit long-range electrostatics. PET-MAD's energies favour large dipoles more than r²SCAN's do, so it probably exaggerates differences between layers. The slab's free faces can set its gap. The melt's height is fixed by an assumed volume for each oxide, which the added thickness mostly repeats.", "zero_of_the_shifts": "The blank only adds HfO₂ to HfO₂, which should shift nothing, yet its vacuum step lies 0.41 ± 0.05 V from that of the stack with no layer, for an unknown cause. So the zero of these shifts is unsure by about that much, and those from the blank were mostly more negative than the measured ones.", "threshold_shift_of_all_cells_V": {"mean": -0.652, "standard_error": 0.079, "cells": 111, "mean_from_the_stack_with_no_layer": -0.259}, "r2SCAN": {"vacuum_step_hafnia_less_silica_eV": -0.896, "slab_gap_eV": 2.141, "highest_filled_state_shares": {"Si": 0.0, "O": 0.95, "Hf": 0.04, "V": 0.0}, "lowest_empty_state_shares": {"Si": 0.0, "O": 0.25, "Hf": 0.02, "V": 0.73}, "threshold_shift_V": -0.15, "largest_force_left_eV_per_angstrom": 0.105, "dopants": {"V": {"effective_coordination_number": 3.82, "oxygen_bond_angstrom": 1.721, "share_of_its_oxygens_on_Si": 0.16, "share_of_its_oxygens_on_Hf": 0.61}}, "strongest_Bragg_peak_of_the_outermost": {"Hf": 1.0, "Si": 0.67}, "fewest_bonds_to_cut_to_part_the_films": 4, "Si_O_Si_bridges": 44, "oxygens_on_one_Si": 8, "O_O_bonds": 0}, "structure_from_the_learned_potentials": {"cell_angstrom": [10.5, 10.5, 32.0], "elements": "Si O O Si Si Si Si O O Si Si O Si O O O O O O Si O O Si O O O O Si O Si O Si O O O O O O Si O O O Si O Si O Si Si O Si O Si Si O O Si O O O O O O O Si O Si O O O O O O O O O Hf Hf Hf O O O Hf O Hf O Hf O Hf Hf Hf O O O Hf O O Hf Hf O O Hf Hf O O O Hf O O Hf O O Hf O O O O O Hf Hf O O Hf O O Hf O O Hf Hf O O O O O O O O O O O Hf O O O V O O V V O V V O O V V O O O O V V O O V O O O O O O O O O O O O O V O V O O O O O", "tags": "000110000011010101110110011001011111011101001111100011011110010010101010121212222212222122112112112121211122111211212122112212222111211211211122111111111111111111111111111111111111111111", "positions_angstrom": [[0.76, 0.581, 6.05], [4.452, 4.374, 8.216], [8.65, 3.185, 6.94], [3.832, 2.246, 11.346], [10.118, 4.738, 10.633], [4.683, 7.5, 6.75], [5.706, 1.906, 6.143], [0.191, 9.733, 6.757], [2.17, 0.05, 5.398], [8.631, 1.666, 6.35], [6.104, 6.991, 10.682], [4.536, 6.96, 10.429], [9.533, 9.768, 7.9], [0.019, 1.985, 13.434], [4.379, 6.017, 6.137], [0.483, 3.543, 11.304], [1.183, 1.844, 6.976], [9.582, 0.632, 11.557], [8.879, 5.062, 11.603], [6.598, 1.817, 12.388], [5.341, 3.475, 5.878], [5.638, 9.931, 9.25], [7.445, 4.697, 12.165], [3.704, 10.429, 7.653], [3.813, 7.754, 8.106], [9.716, 9.962, 13.889], [0.46, 6.109, 10.735], [9.352, 4.511, 7.543], [2.787, 3.875, 6.24], [1.159, 2.75, 12.543], [4.206, 8.718, 5.76], [0.362, 2.205, 17.672], [10.439, 10.028, 9.227], [7.371, 4.94, 13.771], [2.762, 4.749, 16.129], [6.547, 0.581, 11.395], [7.197, 1.58, 5.6], [6.361, 8.434, 11.368], [3.248, 4.304, 9.313], [6.34, 5.743, 11.651], [8.646, 0.603, 7.593], [3.753, 3.778, 10.757], [1.56, 3.396, 7.187], [2.054, 3.38, 8.732], [3.249, 7.209, 9.522], [7.03, 6.54, 15.876], [0.895, 7.534, 11.334], [9.358, 0.874, 13.155], [2.145, 8.044, 10.399], [7.62, 7.162, 7.899], [9.89, 1.242, 5.357], [4.726, 0.668, 8.683], [6.619, 9.778, 10.514], [2.376, 1.843, 11.953], [8.622, 8.436, 7.896], [9.599, 9.869, 10.582], [7.076, 6.827, 9.39], [4.095, 1.356, 10.0], [7.114, 3.195, 11.711], [9.582, 4.357, 9.139], [0.354, 4.46, 6.908], [10.105, 8.528, 11.298], [4.675, 0.869, 5.423], [4.265, 4.461, 6.592], [8.122, 9.67, 10.004], [3.661, 10.243, 6.028], [2.584, 5.765, 9.303], [8.454, 5.859, 7.314], [0.09, 7.86, 15.555], [5.608, 1.663, 7.76], [4.971, 2.111, 12.522], [6.298, 7.531, 7.012], [8.947, 7.202, 13.867], [6.584, 1.565, 26.64], [4.518, 8.589, 22.853], [5.146, 1.564, 25.115], [6.714, 8.732, 20.595], [10.402, 5.059, 25.11], [6.259, 10.313, 24.828], [9.029, 5.058, 26.579], [3.733, 6.819, 24.635], [10.396, 1.563, 25.112], [1.125, 2.643, 16.284], [5.144, 8.565, 25.12], [3.731, 10.317, 24.632], [7.732, 10.312, 26.213], [8.991, 3.304, 24.627], [4.231, 6.657, 22.172], [7.734, 6.812, 26.213], [7.735, 3.309, 26.211], [3.239, 8.55, 18.233], [7.556, 4.722, 18.893], [3.773, 8.569, 26.592], [9.102, 6.182, 15.792], [3.614, 3.015, 20.855], [8.985, 6.814, 24.628], [4.186, 0.079, 22.393], [7.484, 1.357, 20.439], [1.332, 8.564, 26.64], [1.008, 3.632, 21.515], [2.482, 6.814, 26.217], [9.335, 3.136, 22.287], [6.268, 3.312, 24.819], [5.252, 5.408, 20.771], [7.522, 2.226, 22.402], [2.394, 8.701, 20.123], [1.018, 3.311, 24.82], [6.59, 5.06, 26.64], [2.921, 2.986, 22.682], [10.013, 8.475, 22.948], [5.351, 7.441, 13.957], [2.484, 3.312, 26.214], [4.914, 1.959, 22.945], [0.849, 7.962, 19.082], [1.011, 6.814, 24.827], [5.077, 5.02, 23.121], [1.009, 10.315, 24.826], [8.806, 6.737, 22.254], [2.48, 10.315, 26.216], [9.025, 8.564, 26.583], [6.991, 7.515, 22.159], [5.486, 4.429, 19.066], [3.775, 1.564, 26.589], [3.74, 3.31, 24.631], [6.17, 3.703, 22.106], [6.26, 6.815, 24.829], [1.338, 5.061, 26.64], [10.396, 8.564, 25.112], [5.151, 5.061, 25.116], [9.267, 9.098, 18.02], [3.364, 0.011, 20.478], [2.614, 5.194, 22.697], [8.981, 10.314, 24.626], [7.924, 4.805, 22.119], [5.236, 8.63, 16.705], [6.585, 8.563, 26.643], [10.444, 6.145, 20.837], [2.445, 7.068, 21.24], [1.332, 1.567, 26.641], [1.384, 1.832, 18.847], [3.24, 1.778, 19.312], [2.458, 1.143, 22.709], [3.778, 5.063, 26.585], [9.025, 1.558, 26.585], [4.999, 8.911, 14.961], [10.272, 5.16, 23.035], [3.898, 0.642, 17.718], [5.015, 7.707, 18.29], [4.443, 3.731, 16.398], [9.987, 3.488, 18.184], [10.112, 10.14, 22.257], [8.344, 0.195, 17.658], [0.851, 9.821, 21.151], [6.023, 3.814, 17.074], [1.502, 4.037, 15.314], [6.153, 6.002, 14.561], [4.932, 4.989, 15.008], [8.68, 7.789, 20.352], [3.869, 3.419, 18.207], [9.424, 6.484, 17.731], [9.696, 7.742, 18.877], [8.271, 3.641, 17.821], [7.601, 10.342, 16.33], [6.009, 10.491, 21.348], [10.252, 8.241, 13.995], [7.359, 10.24, 19.165], [7.717, 1.992, 18.226], [0.218, 5.107, 15.243], [8.692, 10.257, 21.412], [4.65, 6.106, 18.052], [9.175, 2.39, 20.511], [8.453, 4.28, 16.263], [4.249, 2.402, 15.587], [1.898, 3.725, 13.631], [6.621, 7.732, 18.728], [10.243, 1.369, 22.951], [4.689, 8.077, 20.195], [7.836, 1.441, 13.428], [1.079, 5.309, 21.809], [5.817, 10.112, 14.349], [3.102, 9.84, 16.936], [1.119, 7.598, 12.962], [1.562, 10.152, 16.997], [9.85, 1.039, 17.217], [3.362, 9.478, 15.137], [6.1, 2.845, 20.242]]}, "structure_after_r2SCAN": {"cell_angstrom": [10.5, 10.5, 32.0], "elements": "Si O O Si Si Si Si O O Si Si O Si O O O O O O Si O O Si O O O O Si O Si O Si O O O O O O Si O O O Si O Si O Si Si O Si O Si Si O O Si O O O O O O O Si O Si O O O O O O O O O Hf Hf Hf O O O Hf O Hf O Hf O Hf Hf Hf O O O Hf O O Hf Hf O O Hf Hf O O O Hf O O Hf O O Hf O O O O O Hf Hf O O Hf O O Hf O O Hf Hf O O O O O O O O O O O Hf O O O V O O V V O V V O O V V O O O O V V O O V O O O O O O O O O O O O O V O V O O O O O", "tags": "000110000011010101110110011001011111011101001111100011011110010010101010121212222212222122112112112121211122111211212122112212222111211211211122111111111111111111111111111111111111111111", "positions_angstrom": [[0.76, 0.581, 6.05], [4.452, 4.374, 8.216], [8.65, 3.185, 6.94], [3.792, 2.18, 11.346], [10.105, 4.813, 10.621], [4.683, 7.5, 6.75], [5.706, 1.906, 6.143], [0.191, 9.733, 6.757], [2.17, 0.05, 5.398], [8.631, 1.666, 6.35], [6.136, 7.169, 10.71], [4.569, 7.105, 10.462], [9.533, 9.768, 7.9], [-0.04, 2.183, 13.387], [4.379, 6.017, 6.137], [0.608, 3.732, 11.291], [1.183, 1.844, 6.976], [9.62, 0.773, 11.498], [8.875, 4.979, 11.636], [6.566, 1.875, 12.384], [5.341, 3.475, 5.878], [5.7, 9.965, 9.207], [7.432, 4.874, 12.283], [3.704, 10.429, 7.653], [3.813, 7.754, 8.106], [9.838, 10.124, 13.851], [0.312, 6.268, 10.646], [9.352, 4.511, 7.543], [2.787, 3.875, 6.24], [1.173, 2.883, 12.55], [4.206, 8.718, 5.76], [0.28, 2.556, 17.721], [10.472, 10.06, 9.201], [7.442, 5.269, 13.859], [2.914, 4.928, 16.061], [6.69, 0.862, 11.145], [7.197, 1.58, 5.6], [6.37, 8.627, 11.393], [3.266, 4.277, 9.333], [6.415, 5.963, 11.706], [8.646, 0.603, 7.593], [3.796, 3.71, 10.753], [1.56, 3.396, 7.187], [2.054, 3.38, 8.732], [3.278, 7.231, 9.539], [7.285, 7.15, 15.852], [0.92, 7.607, 11.305], [9.386, 0.993, 13.103], [2.146, 8.091, 10.34], [7.62, 7.162, 7.899], [9.89, 1.242, 5.357], [4.726, 0.668, 8.683], [6.689, 9.921, 10.474], [2.319, 1.878, 11.97], [8.622, 8.436, 7.896], [9.665, 9.972, 10.578], [7.085, 6.921, 9.411], [4.028, 1.284, 9.999], [6.882, 3.405, 11.999], [9.582, 4.357, 9.139], [0.354, 4.46, 6.908], [10.223, 8.71, 11.392], [4.675, 0.869, 5.423], [4.265, 4.461, 6.592], [8.196, 9.666, 10.026], [3.661, 10.243, 6.028], [2.645, 5.755, 9.433], [8.454, 5.859, 7.314], [0.344, 8.117, 15.518], [5.608, 1.663, 7.76], [4.913, 1.926, 12.515], [6.298, 7.531, 7.012], [9.142, 7.387, 13.915], [6.856, 1.99, 26.751], [4.667, 9.005, 22.907], [5.418, 1.989, 25.225], [6.784, 9.09, 20.686], [10.673, 5.484, 25.221], [6.53, 10.738, 24.938], [9.3, 5.483, 26.689], [4.004, 7.244, 24.745], [10.668, 1.988, 25.222], [1.183, 2.911, 16.379], [5.415, 8.99, 25.23], [4.002, 10.742, 24.742], [8.003, 10.737, 26.323], [9.262, 3.729, 24.737], [4.359, 7.03, 22.357], [8.006, 7.237, 26.323], [8.006, 3.734, 26.321], [3.262, 8.838, 18.341], [7.562, 5.133, 19.095], [4.044, 8.994, 26.703], [9.294, 6.524, 15.94], [3.89, 3.481, 20.725], [9.256, 7.239, 24.738], [4.396, 0.51, 22.478], [7.765, 1.748, 20.638], [1.604, 8.989, 26.75], [1.286, 4.166, 21.418], [2.753, 7.239, 26.327], [9.698, 3.563, 22.395], [6.539, 3.737, 24.93], [5.324, 5.895, 20.917], [7.905, 2.601, 22.63], [2.521, 9.085, 20.26], [1.289, 3.736, 24.93], [6.861, 5.485, 26.75], [3.378, 3.529, 22.72], [10.24, 8.885, 23.085], [5.285, 7.585, 14.075], [2.755, 3.736, 26.324], [5.204, 2.402, 23.023], [0.835, 8.682, 19.262], [1.282, 7.238, 24.937], [5.277, 5.356, 23.23], [1.28, 10.74, 24.936], [9.051, 7.205, 22.373], [2.751, 10.74, 26.327], [9.296, 8.989, 26.693], [7.227, 7.958, 22.274], [5.326, 4.618, 19.446], [4.046, 1.989, 26.699], [4.011, 3.735, 24.741], [6.606, 4.086, 22.403], [6.531, 7.24, 24.939], [1.609, 5.486, 26.75], [10.667, 8.989, 25.223], [5.422, 5.486, 25.226], [9.152, 9.435, 17.88], [3.516, 0.399, 20.568], [2.822, 5.601, 22.871], [9.252, 10.739, 24.736], [8.255, 5.244, 22.293], [5.204, 8.815, 16.764], [6.856, 8.988, 26.753], [10.621, 6.679, 20.997], [2.587, 7.394, 21.326], [1.604, 1.992, 26.751], [1.277, 2.119, 18.914], [3.137, 2.081, 19.373], [2.752, 1.746, 22.736], [4.05, 5.488, 26.695], [9.296, 1.984, 26.696], [4.971, 9.1, 15.045], [10.598, 5.564, 23.135], [3.77, 0.948, 17.81], [5.067, 7.979, 18.421], [4.601, 3.956, 16.596], [9.919, 3.853, 18.167], [10.364, 10.579, 22.467], [8.272, 0.622, 17.778], [1.152, 10.248, 21.429], [6.101, 3.936, 17.502], [1.592, 4.24, 15.346], [6.328, 6.348, 14.739], [5.272, 5.306, 15.468], [8.782, 8.219, 20.363], [3.788, 3.69, 18.248], [9.715, 6.864, 17.849], [9.747, 8.246, 18.888], [8.137, 4.074, 17.974], [7.275, 10.973, 16.58], [6.204, 10.875, 21.507], [10.446, 8.415, 13.95], [7.531, 10.594, 19.39], [7.81, 2.341, 18.533], [0.314, 5.326, 15.334], [8.992, 10.69, 21.567], [4.746, 6.353, 18.274], [9.444, 2.812, 20.65], [8.33, 4.81, 16.425], [4.525, 2.663, 15.707], [1.924, 3.816, 13.663], [6.677, 8.108, 18.794], [10.563, 1.82, 23.085], [4.771, 8.479, 20.271], [7.826, 1.441, 13.364], [1.321, 5.798, 21.845], [5.879, 10.223, 14.411], [3.051, 10.089, 17.014], [1.243, 7.612, 12.913], [1.504, 10.354, 17.057], [9.767, 1.408, 17.205], [3.36, 9.775, 15.228], [6.42, 3.296, 20.578]]}, "notes_on_the_results": {"note": "This is one small cell. Its step scatters from cell to cell by 0.6 to 1.2 V, depending on the layer, so only the mean of many is a prediction. A state's shares are as the DFT code divides it among the atoms, and another division would give other shares. In 27 of the 111 cells in the mean, cutting 3 bonds or fewer would part the two films. The other 84 have a mean shift of −0.61 ± 0.08 V."}, "run_times": ["melt and quench of 2 cells with the learned potential PET-MAD, 64 runs (186 atoms): 2,496 to 8,073 s each on 4 vCPUs (AMD EPYC, Intel Xeon).", "r²SCAN relaxation, 127 runs (186 atoms): 136 to 1,476 s each on 16 vCPUs (AMD EPYC, Intel Xeon).", "HSE06 single point, 4 runs (186 atoms): 783 to 1,793 s each on 16 vCPUs (AMD EPYC, Intel Xeon)."]}